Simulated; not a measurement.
{"formula": "MnSiO3", "space_group": "P2_1/c", "property": "Raman spectrum", "method": {"name": "harmonic modes at Γ, from force constants by displacements in r²SCAN+U, and Raman tensors by perturbation theory in PBEsol, with Placzek's formula for a powder's areas at 532 nm and 300 K, off resonance", "program": "The DFT code, with our own scripts for the modes, their symmetries and their areas", "known_error": "In our tests on 11 magnets with a gap, ten of them with a U, half of 62 measured Raman lines were met within 1.2%, and nine in ten within 3.8%."}, "notes": ["Strongest means of largest area. Widths aren't calculated, and a narrow line may stand taller.", "At third order the DFT code takes a magnet only in a GGA without a U, whose gap is usually far too narrow, and the response may then be several times too large. So the lines' areas, the permittivity and any longitudinal frequency are unsettled, and nothing that rests on them counts as a value.", "Only a few kinds of bond are examined in naming a mode's motion, so it may also stretch others.", "Scattering by magnons is left out.", "The remaining notes are on the crystal's structure and ground state.", "The measured crystal that matches it was made under high pressure, and may be only metastable at normal pressure.", "In our tests on oxides of divalent Mn or Ni, the gap in r²SCAN with a U was mostly too narrow, by up to 1.8 eV.", "r²SCAN+U can choose the wrong magnetic order, or give one to a crystal that really has none."], "caution": "Some of these results are doubtful; see the notes after them.", "values": {"lines_allowed_by_symmetry": 60, "strongest_line_cm-1": null, "strongest_line_percent_of_area": null, "strongest_line_efficiency_1e-9_per_cm_per_sr": null, "total_efficiency_1e-9_per_cm_per_sr": null, "lines": [{"frequency_cm-1": 64, "symmetry": "Ag", "area_percent_of_strongest": null, "kinetic_energy_and_motion": "O 52%, Mn 32%, Si 16%"}, {"frequency_cm-1": 95, "symmetry": "Ag", "area_percent_of_strongest": null, "kinetic_energy_and_motion": "O 64%, Mn 24%"}, {"frequency_cm-1": 101, "symmetry": "Bg", "area_percent_of_strongest": null, "kinetic_energy_and_motion": "Mn 74%"}, {"frequency_cm-1": 108, "symmetry": "Ag", "area_percent_of_strongest": null, "kinetic_energy_and_motion": "Mn 57%, O 32%"}, {"frequency_cm-1": 115, "symmetry": "Bg", "area_percent_of_strongest": null, "kinetic_energy_and_motion": "Mn 79%"}, {"frequency_cm-1": 117, "symmetry": "Bg", "area_percent_of_strongest": null, "kinetic_energy_and_motion": "O 45%, Mn 32%, Si 23%"}, {"frequency_cm-1": 122, "symmetry": "Ag", "area_percent_of_strongest": null, "kinetic_energy_and_motion": "Mn 76%, O 15%"}, {"frequency_cm-1": 124, "symmetry": "Bg", "area_percent_of_strongest": null, "kinetic_energy_and_motion": "Mn 48%, O 40%"}, {"frequency_cm-1": 126, "symmetry": "Ag", "area_percent_of_strongest": null, "kinetic_energy_and_motion": "O 46%, Mn 40%"}, {"frequency_cm-1": 138, "symmetry": "Bg", "area_percent_of_strongest": null, "kinetic_energy_and_motion": "O 52%, Mn 38%"}, {"frequency_cm-1": 147, "symmetry": "Ag", "area_percent_of_strongest": null, "kinetic_energy_and_motion": "O 42%, Mn 35%, Si 23%"}, {"frequency_cm-1": 158, "symmetry": "Ag", "area_percent_of_strongest": null, "kinetic_energy_and_motion": "Mn 62%, O 21%, Si 17%"}, {"frequency_cm-1": 164, "symmetry": "Bg", "area_percent_of_strongest": null, "kinetic_energy_and_motion": "Mn 67%, O 23%"}, {"frequency_cm-1": 175, "symmetry": "Ag", "area_percent_of_strongest": null, "kinetic_energy_and_motion": "Mn 54%, O 40%"}, {"frequency_cm-1": 202, "symmetry": "Bg", "area_percent_of_strongest": null, "kinetic_energy_and_motion": "Mn 77%, O 20%"}, {"frequency_cm-1": 204, "symmetry": "Ag", "area_percent_of_strongest": null, "kinetic_energy_and_motion": "O 45%, Mn 42%"}, {"frequency_cm-1": 211, "symmetry": "Bg", "area_percent_of_strongest": null, "kinetic_energy_and_motion": "Mn 73%, O 20%"}, {"frequency_cm-1": 237, "symmetry": "Ag", "area_percent_of_strongest": null, "kinetic_energy_and_motion": "O 50%, Mn 31%, Si 18%"}, {"frequency_cm-1": 243, "symmetry": "Ag", "area_percent_of_strongest": null, "kinetic_energy_and_motion": "O 56%, Si 24%, Mn 20%"}, {"frequency_cm-1": 260, "symmetry": "Bg", "area_percent_of_strongest": null, "kinetic_energy_and_motion": "O 58%, Mn 33%"}, {"frequency_cm-1": 267, "symmetry": "Ag", "area_percent_of_strongest": null, "kinetic_energy_and_motion": "O 51%, Mn 38%"}, {"frequency_cm-1": 269, "symmetry": "Bg", "area_percent_of_strongest": null, "kinetic_energy_and_motion": "O 76%, Si 17%"}, {"frequency_cm-1": 287, "symmetry": "Bg", "area_percent_of_strongest": null, "kinetic_energy_and_motion": "O 79%"}, {"frequency_cm-1": 290, "symmetry": "Ag", "area_percent_of_strongest": null, "kinetic_energy_and_motion": "O 89%"}, {"frequency_cm-1": 296, "symmetry": "Bg", "area_percent_of_strongest": null, "kinetic_energy_and_motion": "O 83%"}, {"frequency_cm-1": 322, "symmetry": "Ag", "area_percent_of_strongest": null, "kinetic_energy_and_motion": "O 73%"}, {"frequency_cm-1": 324, "symmetry": "Ag", "area_percent_of_strongest": null, "kinetic_energy_and_motion": "O 75%, Mn 16%"}, {"frequency_cm-1": 342, "symmetry": "Bg", "area_percent_of_strongest": null, "kinetic_energy_and_motion": "O 94%"}, {"frequency_cm-1": 343, "symmetry": "Ag", "area_percent_of_strongest": null, "kinetic_energy_and_motion": "O 73%, Mn 17%"}, {"frequency_cm-1": 348, "symmetry": "Bg", "area_percent_of_strongest": null, "kinetic_energy_and_motion": "O 85%"}, {"frequency_cm-1": 373, "symmetry": "Ag", "area_percent_of_strongest": null, "kinetic_energy_and_motion": "O 82%"}, {"frequency_cm-1": 388, "symmetry": "Ag", "area_percent_of_strongest": null, "kinetic_energy_and_motion": "O 80%"}, {"frequency_cm-1": 394, "symmetry": "Bg", "area_percent_of_strongest": null, "kinetic_energy_and_motion": "O 76%, Si 18%"}, {"frequency_cm-1": 418, "symmetry": "Bg", "area_percent_of_strongest": null, "kinetic_energy_and_motion": "O 59%, Si 31%"}, {"frequency_cm-1": 437, "symmetry": "Bg", "area_percent_of_strongest": null, "kinetic_energy_and_motion": "O 79%, Si 16%"}, {"frequency_cm-1": 441, "symmetry": "Bg", "area_percent_of_strongest": null, "kinetic_energy_and_motion": "O 65%, Si 31%"}, {"frequency_cm-1": 484, "symmetry": "Bg", "area_percent_of_strongest": null, "kinetic_energy_and_motion": "O 90%"}, {"frequency_cm-1": 487, "symmetry": "Ag", "area_percent_of_strongest": null, "kinetic_energy_and_motion": "O 76%, Si 23%"}, {"frequency_cm-1": 497, "symmetry": "Bg", "area_percent_of_strongest": null, "kinetic_energy_and_motion": "O 96%"}, {"frequency_cm-1": 498, "symmetry": "Ag", "area_percent_of_strongest": null, "kinetic_energy_and_motion": "O 72%, Si 27%"}, {"frequency_cm-1": 516, "symmetry": "Ag", "area_percent_of_strongest": null, "kinetic_energy_and_motion": "O 63%, Si 30%"}, {"frequency_cm-1": 524, "symmetry": "Ag", "area_percent_of_strongest": null, "kinetic_energy_and_motion": "O 70%, Si 28%"}, {"frequency_cm-1": 533, "symmetry": "Bg", "area_percent_of_strongest": null, "kinetic_energy_and_motion": "O 72%, Si 21%"}, {"frequency_cm-1": 549, "symmetry": "Bg", "area_percent_of_strongest": null, "kinetic_energy_and_motion": "O 81%, Si 17%"}, {"frequency_cm-1": 623, "symmetry": "Ag", "area_percent_of_strongest": null, "kinetic_energy_and_motion": "O 55%, Si 41%"}, {"frequency_cm-1": 646, "symmetry": "Ag", "area_percent_of_strongest": null, "kinetic_energy_and_motion": "O 67%, Si 31%"}, {"frequency_cm-1": 733, "symmetry": "Bg", "area_percent_of_strongest": null, "kinetic_energy_and_motion": "Si 84%, O 16%; stretches Si–O"}, {"frequency_cm-1": 740, "symmetry": "Bg", "area_percent_of_strongest": null, "kinetic_energy_and_motion": "Si 81%, O 19%; stretches Si–O"}, {"frequency_cm-1": 867, "symmetry": "Bg", "area_percent_of_strongest": null, "kinetic_energy_and_motion": "O 78%, Si 22%; stretches Si–O"}, {"frequency_cm-1": 894, "symmetry": "Bg", "area_percent_of_strongest": null, "kinetic_energy_and_motion": "O 78%, Si 22%; stretches Si–O"}, {"frequency_cm-1": 914, "symmetry": "Ag", "area_percent_of_strongest": null, "kinetic_energy_and_motion": "O 76%, Si 23%; stretches Si–O"}, {"frequency_cm-1": 917, "symmetry": "Ag", "area_percent_of_strongest": null, "kinetic_energy_and_motion": "O 70%, Si 30%; stretches Si–O"}, {"frequency_cm-1": 949, "symmetry": "Ag", "area_percent_of_strongest": null, "kinetic_energy_and_motion": "O 74%, Si 26%; stretches Si–O"}, {"frequency_cm-1": 971, "symmetry": "Ag", "area_percent_of_strongest": null, "kinetic_energy_and_motion": "O 59%, Si 41%; stretches Si–O"}, {"frequency_cm-1": 972, "symmetry": "Bg", "area_percent_of_strongest": null, "kinetic_energy_and_motion": "O 81%, Si 19%; stretches Si–O"}, {"frequency_cm-1": 987, "symmetry": "Ag", "area_percent_of_strongest": null, "kinetic_energy_and_motion": "O 65%, Si 35%; stretches Si–O"}, {"frequency_cm-1": 987, "symmetry": "Bg", "area_percent_of_strongest": null, "kinetic_energy_and_motion": "O 57%, Si 42%; stretches Si–O"}, {"frequency_cm-1": 993, "symmetry": "Ag", "area_percent_of_strongest": null, "kinetic_energy_and_motion": "O 66%, Si 34%; stretches Si–O"}, {"frequency_cm-1": 996, "symmetry": "Bg", "area_percent_of_strongest": null, "kinetic_energy_and_motion": "O 70%, Si 30%; stretches Si–O"}, {"frequency_cm-1": 1053, "symmetry": "Bg", "area_percent_of_strongest": null, "kinetic_energy_and_motion": "O 79%, Si 21%; stretches Si–O"}], "optical_modes_by_where_symmetry_allows_them": {"Raman": "30Ag + 30Bg", "infrared": "29Au + 28Bu"}, "mean_electronic_permittivity_in_PBEsol": null}, "structure": {"cell": {"a": 9.616, "b": 9.234, "c": 5.318, "beta": 102.89}, "sites": [["Mn", "4e", 0.2481, 0.0122, 0.4797], ["Mn", "4e", 0.249, 0.649, 0.4836], ["Si", "4e", 0.0505, 0.1653, 0.8004], ["Si", "4e", 0.4552, 0.1628, 0.2414], ["O", "4e", 0.1013, 0.213, 0.1081], ["O", "4e", 0.1225, 0.6593, 0.77], ["O", "4e", 0.1297, 0.0182, 0.7548], ["O", "4e", 0.3722, 0.6615, 0.1945], ["O", "4e", 0.3801, 0.0071, 0.2187], ["O", "4e", 0.3968, 0.2404, 0.4792]], "relaxed_in": "r²SCAN+U (U = 1.7 eV on Mn)", "starting_structure": "a measured one from the Crystallography Open Database"}, "ground_state": {"method": "r²SCAN+U", "program": "dft", "energy_above_hull_meV_per_atom": 0, "magnetic_order": "antiferromagnetic"}, "notes_on_the_results": {"notes": ["By the unsettled areas, the line of largest area, at 987 cm⁻¹ and of symmetry Ag, has an efficiency of 67.8 × 10⁻⁹ per cm and steradian, and 15% of the area of all the lines. Together, they have 462 × 10⁻⁹ per cm and steradian.", "The line at 993 cm⁻¹ is 92% as strong as the strongest, so a small error could make them change places.", "In the vibration at 987 cm⁻¹, with the largest move of an atom taken as 0.1 Å, the first-order changes of length include −0.04 to +0.15 Å for Si–O (1.60 to 1.67 Å long, and changing most at 1.60) and −0.08 to +0.01 Å for Mn–O (2.05 to 2.30 Å long, and changing most at 2.14).", "With a least direct gap of only 1.82 eV in PBEsol, the Raman strengths are rough, and in our test a gap of 1.2 eV gave ZnO the wrong strongest line. They grow fast as a gap narrows, so any error in the gap shows in them, and a laser of 2.33 eV that is near the real gap, or above it, gives other strengths, by resonance.", "A separate calculation of its harmonic spectrum, by frozen waves, found no imaginary mode at its own wavevectors."]}, "run_times": {"this_property": ["r²SCAN+U finite-difference Γ-point phonons with their ground state (40 atoms, 20 k-points, spin-polarised): 57 min on 16 vCPUs (AMD EPYC).", "PBEsol single point (40 atoms, 20 k-points, spin-polarised): 33 s on 4 vCPUs (AMD EPYC).", "PBEsol single point (40 atoms, 84 k-points, spin-polarised): 50 s on 16 vCPUs (AMD EPYC).", "PBEsol DFPT Raman tensors and χ⁽²⁾ with their ground state (40 atoms, 45 k-points, 96-point k-mesh for the field's response in a reduced basis, spin-polarised): 53 min on 32 vCPUs (AMD EPYC).", "PBEsol single point with band energies, 2 runs (40 atoms, 84 k-points, spin-polarised): 67 s (bands at 21 k-points) and 1.7 min (bands at 67 k-points) on 16 vCPUs (AMD EPYC).", "Together these used 44 vCPU-hours."]}}